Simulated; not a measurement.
{"formula": "Y", "space_group": "R-3m", "property": "plasma frequency and Fermi velocity", "method": {"name": "r²SCAN", "program": "The DFT code and BoltzTraP2 26.3.1", "known_error": "In our tests on 28 metals, its plasma frequencies missed the measured ones by 13% in the median and were mostly too high, most of all in the magnets Fe and FeSn, at 1.7 and 2.6 times the measured."}, "notes": ["BoltzTraP2 interpolated the bands from 620 irreducible k-points. The sums over the Fermi surface are at 300 K, without spin–orbit coupling. The plasma frequency is Drude's, unscreened. All electrons are taken to have one mean free path λ, which isn't calculated. Correlations that make electrons heavier are left out.", "These are the figures of the magnetic order that is given, and can change much with that order.", "The remaining notes are on the crystal's structure and ground state.", "r²SCAN can give a metal moments that are too large, or that the real one lacks, and can choose the wrong order."], "values": {"plasma_frequency_eV": 2.55, "rms_fermi_velocity_1e5_m_per_s": 2.59, "resistivity_times_mean_free_path_1e-16_ohm_m2": 22.2, "lowest_plasma_frequency_eV": 1.84, "highest_plasma_frequency_eV": 2.84, "resistivity_times_mean_free_path_along_best_axis_1e-16_ohm_m2": 19.0, "resistivity_times_mean_free_path_along_worst_axis_1e-16_ohm_m2": 33.6}, "structure": {"cell": {"a": 3.622, "c": 35.426}, "sites": [["Y", "6c", 0, 0, 0.1252], ["Y", "6c", 0, 0, 0.2912]], "relaxed_in": "r²SCAN", "starting_structure": "a calculated one from the Alexandria database"}, "ground_state": {"method": "r²SCAN", "program": "dft", "energy_above_hull_meV_per_atom": 17, "magnetic_order": "antiferromagnetic"}, "notes_on_the_results": {"notes": ["The plasma frequency is 2.84 eV in the ab plane and 1.84 along c, with a root mean square of 2.55. On their own k-mesh, these sums have 1.24 states per eV and atom at the Fermi level.", "The resistivity times λ is 19.0 × 10⁻¹⁶ Ω m² in the ab plane and 33.6 along c, with a harmonic mean of 22.2.", "The remaining notes are on the crystal's structure and ground state.", "Another structure of this formula, a measured one (COD 9010984) in space group P6_3/mmc, lies 17 meV per atom below the crystal."]}, "run_times": {"this_property": ["r²SCAN single point with band energies, 7 runs (8 atoms, 841 k-points, spin-polarised): from 28 s (bands at 85 k-points) to 89 s (bands at 320 k-points) on 16 vCPUs, summing to 5.3 min.", "BoltzTraP2, band interpolation and Boltzmann transport, 4 runs (8 atoms, 16 bands): from 4 s (40 irreducible k-points) to 9 s (620 irreducible k-points) on 4 vCPUs (AMD EPYC), summing to 24 s.", "Together these used 86 vCPU-minutes."]}}